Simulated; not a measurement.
{"formula": "TiFe6Al6", "space_group": "Immm", "property": "electric field gradients and quadrupole couplings", "method": {"name": "r²SCAN", "program": "dft", "known_error": "In our tests on 74 crystals, none a known magnet or with a U, 83 quadrupole couplings lay typically 10% from the measured ones, but small ones can be far off, and in four salts with nearly degenerate d orbitals Fe's Mössbauer splittings were mostly 1.6 to 3 times too large."}, "notes": ["The gradients are for atoms at rest. Vzz is the tensor's principal value of largest size. A coupling is the size of eQVzz/h, for the isotope's tabulated quadrupole moment Q (Stone, IAEA, INDC(NDS)-0833, 2021). A site's number counts its element's sites in the structure's order.", "The gradients are those of the magnetic state, whose order, uneven filling of the orbitals or slight distortion can give a site a gradient or an asymmetry that the structure's symmetry forbids. Where it makes a site's atoms differ, the largest is given. An NQR line leaves out the hyperfine field of that order, which would split it.", "The remaining notes are on the crystal's structure and ground state.", "r²SCAN can give a metal moments that are too large, or that the real one lacks, and can choose the wrong order."], "caution": "Some of these results are doubtful; see the notes after them.", "values": {"sites": {"Ti": {"Vzz_1e21_V_per_m2": -2.67, "asymmetry": 0.21, "isotope": "49Ti", "quadrupole_coupling_size_MHz": 16.0, "highest_NQR_line_MHz": 3.4}, "Fe1": {"Vzz_1e21_V_per_m2": -6.2, "asymmetry": 0.15}, "Fe2": {"Vzz_1e21_V_per_m2": -6.05, "asymmetry": 0.12}, "Al1": {"Vzz_1e21_V_per_m2": 2.78, "asymmetry": 0.13, "Vzz_axis": "along b (towards a neighbouring Ti)", "isotope": "27Al", "quadrupole_coupling_size_MHz": 9.84, "highest_NQR_line_MHz": 2.94}, "Al2": {"Vzz_1e21_V_per_m2": -3.85, "asymmetry": 0.56, "Vzz_axis": "along b", "isotope": "27Al", "quadrupole_coupling_size_MHz": 13.6, "highest_NQR_line_MHz": 3.88}, "Al3": {"Vzz_1e21_V_per_m2": -3.76, "asymmetry": 0.59, "Vzz_axis": "along b", "isotope": "27Al", "quadrupole_coupling_size_MHz": 13.3, "highest_NQR_line_MHz": 3.78}}}, "structure": {"cell": {"a": 4.896, "b": 8.423, "c": 8.46}, "sites": [["Ti", "2a", 0, 0, 0], ["Fe", "4h", 0, 0.2584, 0.5], ["Fe", "8k", 0.25, 0.25, 0.25], ["Al", "4g", 0, 0.3275, 0], ["Al", "4i", 0, 0, 0.3402], ["Al", "4j", 0.5, 0, 0.1779]], "relaxed_in": "r²SCAN", "starting_structure": "a calculated one, made by putting other elements into a structure from the Materials Project or the Crystallography Open Database and relaxing it with the learned potential PET-OMat"}, "ground_state": {"method": "r²SCAN", "program": "dft", "energy_above_hull_meV_per_atom": 0, "magnetic_order": "ferromagnetic"}, "notes_on_the_results": {"notes": ["By Löwdin's projections, Al1's p orbital along the axis of Vzz holds 0.72 electrons, and the two across it 0.85 each on average; Al2's p orbital along the axis of Vzz holds 0.99 electrons, and the two across it 0.73 each on average; Al3's p orbital along the axis of Vzz holds 0.99 electrons, and the two across it 0.77 each on average. These counts move charge from anions to cations, so they compare only between sites with like neighbours, and to about 0.03 electron. In our tests such counts followed large changes of a gradient, but not always those of about 10%.", "At Ti, Fe1 and Fe2, a coarser mesh of k-points may change the gradient by up to a quarter, or by 0.04 × 10²¹ V/m² where it is small."]}, "run_times": {"this_property": ["r²SCAN single point with electric field gradients, 2 runs (13 atoms, spin-polarised): 29 s (500 k-points) and 63 s (1,215 k-points) on 16 vCPUs (AMD EPYC).", "r²SCAN single point (13 atoms, 576 k-points, spin-polarised): 35 s on 16 vCPUs (AMD EPYC).", "Together these used 34 vCPU-minutes."]}}